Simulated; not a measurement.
{"formula": "K3PaGe2Te6", "space_group": "C2/m", "property": "electric field gradients and quadrupole couplings", "method": {"name": "r²SCAN+rVV10", "program": "dft", "known_error": "In our tests on 74 crystals, 83 quadrupole couplings of various elements lay typically 10% from the measured ones, and within 25% four times in five, though small ones can be far off."}, "notes": ["The gradients are for atoms at rest. Vzz is the tensor's principal value of largest size. A coupling is the size of eQVzz/h, for the isotope's tabulated quadrupole moment Q (Stone, IAEA, INDC(NDS)-0833, 2021). A site's number counts its element's sites in the structure's order. The gradients are calculated with harder PAW data than usual, which can change the gradients at elements other than Pa by about a tenth.", "Spin–orbit coupling is left out, which can move the gradients at and beside Pa and Te. In our tests it moved some heavy elements' by next to nothing, and Bi's in Bi₂Se₃ by over half.", "The remaining notes are on the crystal's structure and ground state.", "Few compounds of Pa have been made, so a missing competing phase is likelier than usual.", "Without spin–orbit coupling, a narrow gap in r²SCAN+rVV10 of a compound of Sb, Te, Hg or Tl can be too wide as well as too narrow.", "With spin–orbit coupling a gap in r²SCAN+rVV10 is usually too narrow, so it needn't be nearer the real one than the gap without."], "values": {"sites": {"K1": {"Vzz_1e21_V_per_m2": -1.11, "asymmetry": 0.02, "isotope": "39K", "quadrupole_coupling_size_MHz": 1.62, "highest_NQR_line_MHz": 0.808}, "K2": {"Vzz_1e21_V_per_m2": -1.1, "asymmetry": 0.01, "isotope": "39K", "quadrupole_coupling_size_MHz": 1.6, "highest_NQR_line_MHz": 0.801}, "Pa": {"Vzz_1e21_V_per_m2": 13.6, "asymmetry": 0.01, "Vzz_axis": "at 58° to its shortest bond (to Te)"}, "Ge": {"Vzz_1e21_V_per_m2": -1.57, "asymmetry": 0.0, "isotope": "73Ge", "quadrupole_coupling_size_MHz": 7.44, "highest_NQR_line_MHz": 1.24}, "Te1": {"Vzz_1e21_V_per_m2": -16.6, "asymmetry": 0.03}, "Te2": {"Vzz_1e21_V_per_m2": -16.4, "asymmetry": 0.05}}}, "structure": {"cell": {"a": 7.675, "b": 13.291, "c": 8.369, "beta": 107.77}, "sites": [["K", "2a", 0, 0, 0], ["K", "4g", 0, 0.3314, 0], ["Pa", "2d", 0, 0.5, 0.5], ["Ge", "4h", 0, 0.1663, 0.5], ["Te", "4i", 0.2354, 0, 0.7016], ["Te", "8j", 0.2329, 0.334, 0.7011]], "relaxed_in": "r²SCAN+rVV10", "starting_structure": "a calculated one from the Alexandria database"}, "ground_state": {"method": "r²SCAN+rVV10", "program": "dft", "energy_above_hull_meV_per_atom": 20, "magnetic_order": "none"}, "run_times": {"this_property": ["r²SCAN+rVV10 single point with electric field gradients (12 atoms, 100 k-points, 800 eV cutoff): 45 s on 16 vCPUs (Intel Xeon)."]}}